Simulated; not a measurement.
{"series": "Ions by the loss of X from SiX3, in the gas", "what_changes": "the ligand X", "about": "These values are gathered from the members' own records, and the series may have further members that aren't given here. A pair of members is compared in the methods that have both. The methods disagree on it if two put it in opposite orders, each by more than any stated margin, and it's otherwise too close to tell if one is within that margin. Signs are counted likewise. A percentage is null where the mean size is within the margin. Agreement between methods doesn't show that they're right.", "quantities": [{"quantity": "the threshold at 0 K of dissociative attachment, with the electron on what is lost, in eV", "methods_and_checks": ["A threshold is the least energy that an electron has to bring for the parts at rest, with no barrier or resonance calculated, and a negative one means that the step gives out energy. Single points in PySCF, in a triple-zeta basis with diffuse functions (quadruple zeta for CCSD(T)), on ωB97X-D3(BJ) structures, with a shared spin–orbit shift and, unless the value is vertical, zero-point energy. A member may never have been made. Each ion has the lowest form that any start reached. Other isomers weren't searched for, and may lie lower. Thresholds of attachment aren't checked against measurements."], "members": [{"member": "e⁻ + SiH3 → SiH2 + H⁻ (X = H)", "ωB97M-V": 2.05, "PBE0-D3(BJ)": 2.45, "r²SCAN-D4": 2.54, "B2GP-PLYP-D3(BJ)": 2.44, "CCSD(T)": 2.21}, {"member": "e⁻ + SiMe3 → SiMe2 + CH3⁻ (X = Me)", "ωB97M-V": 2.52, "PBE0-D3(BJ)": 2.91, "r²SCAN-D4": 2.93, "B2GP-PLYP-D3(BJ)": 2.73, "CCSD(T)": 2.59}, {"member": "e⁻ + SiEt3 → SiEt2 + C2H5⁻ (X = Et)", "ωB97M-V": 2.64, "PBE0-D3(BJ)": 3.01, "r²SCAN-D4": 3.02, "B2GP-PLYP-D3(BJ)": 2.86, "CCSD(T)": 2.72}, {"member": "e⁻ + Si(iPr)3 → Si(iPr)2 + iPr⁻ (X = iPr, isopropyl)", "ωB97M-V": 2.52, "PBE0-D3(BJ)": 2.8, "r²SCAN-D4": 2.78, "B2GP-PLYP-D3(BJ)": 2.73}, {"member": "e⁻ + Si(CF3)3 → Si(CF3)2 + CF3⁻ (X = CF3, trifluoromethyl)", "ωB97M-V": 0.4, "PBE0-D3(BJ)": 0.88, "r²SCAN-D4": 0.95, "B2GP-PLYP-D3(BJ)": 0.62}, {"member": "e⁻ + Si(vinyl)3 → Si(vinyl)2 + C2H3⁻ (X = vinyl, vinyl)", "ωB97M-V": 2.15, "PBE0-D3(BJ)": 2.6, "r²SCAN-D4": 2.7, "B2GP-PLYP-D3(BJ)": 2.35, "CCSD(T)": 2.27}, {"member": "e⁻ + Si(SiH3)3 → Si(SiH3)2 + SiH3⁻ (X = SiH3, silyl)", "ωB97M-V": 1.09, "PBE0-D3(BJ)": 1.5, "r²SCAN-D4": 1.55, "B2GP-PLYP-D3(BJ)": 1.47, "CCSD(T)": 1.26}, {"member": "e⁻ + SiF3 → SiF2 + F⁻ (X = F)", "ωB97M-V": 0.94, "PBE0-D3(BJ)": 1.29, "r²SCAN-D4": 1.5, "B2GP-PLYP-D3(BJ)": 1.16, "CCSD(T)": 1.16}, {"member": "e⁻ + SiCl3 → SiCl2 + Cl⁻ (X = Cl)", "ωB97M-V": -0.88, "PBE0-D3(BJ)": -0.53, "r²SCAN-D4": -0.43, "B2GP-PLYP-D3(BJ)": -0.67, "CCSD(T)": -0.75}, {"member": "e⁻ + SiBr3 → SiBr2 + Br⁻ (X = Br)", "ωB97M-V": -1.24, "PBE0-D3(BJ)": -0.9, "r²SCAN-D4": -0.84, "B2GP-PLYP-D3(BJ)": -1.03, "CCSD(T)": -1.16}, {"member": "e⁻ + SiI3 → SiI2 + I⁻ (X = I)", "ωB97M-V": -1.54, "PBE0-D3(BJ)": -1.2, "r²SCAN-D4": -1.2, "B2GP-PLYP-D3(BJ)": -1.29, "CCSD(T)": -1.48}, {"member": "e⁻ + Si(NCO)3 → Si(NCO)2 + NCO⁻ (X = NCO, isocyanato)", "ωB97M-V": -0.39, "PBE0-D3(BJ)": -0.01, "r²SCAN-D4": 0.11, "B2GP-PLYP-D3(BJ)": -0.19, "CCSD(T)": -0.35}, {"member": "e⁻ + Si(NH2)3 → Si(NH2)2 + NH2⁻ (X = NH2, amido)", "ωB97M-V": 1.6, "PBE0-D3(BJ)": 1.94, "r²SCAN-D4": 1.97, "B2GP-PLYP-D3(BJ)": 1.76, "CCSD(T)": 1.64}, {"member": "e⁻ + Si(NMe2)3 → Si(NMe2)2 + NMe2⁻ (X = NMe2, dimethylamido)", "ωB97M-V": 1.41, "PBE0-D3(BJ)": 1.64, "r²SCAN-D4": 1.63, "B2GP-PLYP-D3(BJ)": 1.56}, {"member": "e⁻ + Si(OH)3 → Si(OH)2 + OH⁻ (X = OH, hydroxo)", "ωB97M-V": 1.51, "PBE0-D3(BJ)": 1.86, "r²SCAN-D4": 1.98, "B2GP-PLYP-D3(BJ)": 1.68, "CCSD(T)": 1.61}, {"member": "e⁻ + Si(OMe)3 → Si(OMe)2 + OCH3⁻ (X = OMe, methoxo)", "ωB97M-V": 1.14, "PBE0-D3(BJ)": 1.39, "r²SCAN-D4": 1.5, "B2GP-PLYP-D3(BJ)": 1.34, "CCSD(T)": 1.29}, {"member": "e⁻ + Si(OEt)3 → Si(OEt)2 + OEt⁻ (X = OEt, ethoxo)", "ωB97M-V": 1.05, "PBE0-D3(BJ)": 1.3, "r²SCAN-D4": 1.38, "B2GP-PLYP-D3(BJ)": 1.25}, {"member": "e⁻ + Si(OtBu)3 → Si(OtBu)2 + OtBu⁻ (X = OtBu, tert-butoxo)", "ωB97M-V": 1.04, "PBE0-D3(BJ)": 1.31, "r²SCAN-D4": 1.38, "B2GP-PLYP-D3(BJ)": 1.23}, {"member": "e⁻ + Si(SH)3 → Si(SH)2 + SH⁻ (X = SH, sulfanyl)", "ωB97M-V": -0.45, "PBE0-D3(BJ)": -0.09, "r²SCAN-D4": -0.08, "B2GP-PLYP-D3(BJ)": -0.23, "CCSD(T)": -0.37}], "agreement": {"margin": 0.05, "all methods": {"on_each_member's_sign": {"agree": 18, "disagree": 1}, "on_each_pair's_order": {"agree": 159, "disagree": 3, "too_close_to_tell": 9}}, "PBE0-D3(BJ) against ωB97M-V": {"on_each_member's_sign": {"agree": 18, "disagree": 0, "too_close_to_tell": 1}, "on_each_pair's_order": {"agree": 164, "disagree": 0, "too_close_to_tell": 7}, "mean_difference": 0.347, "mean_absolute_difference_as_percent_of_the_mean_size": 24.8, "mean_absolute_difference_in_changes_between_members_as_percent_of_their_mean_size": 5.2}, "r²SCAN-D4 against ωB97M-V": {"on_each_member's_sign": {"agree": 18, "disagree": 1}, "on_each_pair's_order": {"agree": 161, "disagree": 2, "too_close_to_tell": 8}, "mean_difference": 0.411, "mean_absolute_difference_as_percent_of_the_mean_size": 29.4, "mean_absolute_difference_in_changes_between_members_as_percent_of_their_mean_size": 7.5}, "B2GP-PLYP-D3(BJ) against ωB97M-V": {"on_each_member's_sign": {"agree": 19, "disagree": 0}, "on_each_pair's_order": {"agree": 164, "disagree": 1, "too_close_to_tell": 6}, "mean_difference": 0.222, "mean_absolute_difference_as_percent_of_the_mean_size": 15.9, "mean_absolute_difference_in_changes_between_members_as_percent_of_their_mean_size": 3.9}, "CCSD(T) against ωB97M-V": {"on_each_member's_sign": {"agree": 14, "disagree": 0}, "on_each_pair's_order": {"agree": 88, "disagree": 0, "too_close_to_tell": 3}, "mean_difference": 0.107, "mean_absolute_difference_as_percent_of_the_mean_size": 7.4, "mean_absolute_difference_in_changes_between_members_as_percent_of_their_mean_size": 3.7}}}, {"quantity": "the threshold at 0 K of dissociative ionisation, in eV", "methods_and_checks": ["A threshold is the least energy that an electron has to bring for the parts at rest, with no barrier or resonance calculated, and a negative one means that the step gives out energy. Single points in PySCF, in a triple-zeta basis with diffuse functions (quadruple zeta for CCSD(T)), on ωB97X-D3(BJ) structures, with a shared spin–orbit shift and, unless the value is vertical, zero-point energy. A member may never have been made. Each ion has the lowest form that any start reached. Other isomers weren't searched for, and may lie lower. The check that follows covers only the members that are marked as within it. On 16 measured thresholds of dissociative ionisation (of halomethanes, three hydrides and three carbonyls), ωB97M-V is off by a mean of 0.25 eV (2.1%), which passes the limit of 3% that was set beforehand, as do its trends."], "members": [{"member": "e⁻ + SiH3 → SiH2⁺ + H + 2 e⁻ (X = H)", "ωB97M-V": 11.86, "PBE0-D3(BJ)": 11.96, "r²SCAN-D4": 12.09, "B2GP-PLYP-D3(BJ)": 11.85, "CCSD(T)": 12.03}, {"member": "e⁻ + SiMe3 → SiMe2⁺ + CH3 + 2 e⁻ (X = Me)", "ωB97M-V": 10.32, "PBE0-D3(BJ)": 10.4, "r²SCAN-D4": 10.28, "B2GP-PLYP-D3(BJ)": 10.32, "CCSD(T)": 10.49}, {"member": "e⁻ + SiEt3 → SiEt2⁺ + C2H5 + 2 e⁻ (X = Et)", "ωB97M-V": 9.93, "PBE0-D3(BJ)": 9.92, "r²SCAN-D4": 9.8, "B2GP-PLYP-D3(BJ)": 9.98, "CCSD(T)": 10.14}, {"member": "e⁻ + Si(iPr)3 → Si(iPr)2⁺ + iPr + 2 e⁻ (X = iPr, isopropyl)", "ωB97M-V": 9.55, "PBE0-D3(BJ)": 9.49, "r²SCAN-D4": 9.39, "B2GP-PLYP-D3(BJ)": 9.6}, {"member": "e⁻ + Si(CF3)3 → Si(CF3)2⁺ (rearranged) + CF3 + 2 e⁻ (X = CF3, trifluoromethyl)", "note": "Si(CF3)2⁺ has 1 stretched or broken C–F bond (2.85 Å) and 1 new Si–F contact at a bonding distance (1.55 Å). So this value isn't comparable with an intact ion's.", "ωB97M-V": 10.12, "PBE0-D3(BJ)": 10.01, "r²SCAN-D4": 9.88, "B2GP-PLYP-D3(BJ)": 10.03}, {"member": "e⁻ + Si(vinyl)3 → Si(vinyl)2⁺ + C2H3 + 2 e⁻ (X = vinyl, vinyl)", "ωB97M-V": 10.56, "PBE0-D3(BJ)": 10.62, "r²SCAN-D4": 10.56, "B2GP-PLYP-D3(BJ)": 10.53, "CCSD(T)": 10.72}, {"member": "e⁻ + Si(SiH3)3 → Si(SiH3)2⁺ + SiH3 + 2 e⁻ (X = SiH3, silyl)", "ωB97M-V": 10.39, "PBE0-D3(BJ)": 10.54, "r²SCAN-D4": 10.51, "B2GP-PLYP-D3(BJ)": 10.43, "CCSD(T)": 10.53}, {"member": "e⁻ + SiF3 → SiF2⁺ + F + 2 e⁻ (X = F)", "ωB97M-V": 15.06, "PBE0-D3(BJ)": 15.12, "r²SCAN-D4": 15.23, "B2GP-PLYP-D3(BJ)": 15.15, "CCSD(T)": 15.27}, {"member": "e⁻ + SiCl3 → SiCl2⁺ + Cl + 2 e⁻ (X = Cl)", "ωB97M-V": 12.33, "PBE0-D3(BJ)": 12.45, "r²SCAN-D4": 12.47, "B2GP-PLYP-D3(BJ)": 12.33, "CCSD(T)": 12.4}, {"member": "e⁻ + SiBr3 → SiBr2⁺ + Br + 2 e⁻ (X = Br)", "ωB97M-V": 11.27, "PBE0-D3(BJ)": 11.47, "r²SCAN-D4": 11.48, "B2GP-PLYP-D3(BJ)": 11.35, "CCSD(T)": 11.37}, {"member": "e⁻ + SiI3 → SiI2⁺ + I + 2 e⁻ (X = I)", "ωB97M-V": 10.14, "PBE0-D3(BJ)": 10.34, "r²SCAN-D4": 10.27, "B2GP-PLYP-D3(BJ)": 10.21, "CCSD(T)": 10.14}, {"member": "e⁻ + Si(NCO)3 → Si(NCO)2⁺ + NCO + 2 e⁻ (X = NCO, isocyanato)", "ωB97M-V": 12.23, "PBE0-D3(BJ)": 12.39, "r²SCAN-D4": 12.31, "B2GP-PLYP-D3(BJ)": 12.44, "CCSD(T)": 12.4}, {"member": "e⁻ + Si(NH2)3 → Si(NH2)2⁺ + NH2 + 2 e⁻ (X = NH2, amido)", "ωB97M-V": 10.55, "PBE0-D3(BJ)": 10.56, "r²SCAN-D4": 10.48, "B2GP-PLYP-D3(BJ)": 10.54, "CCSD(T)": 10.63}, {"member": "e⁻ + Si(NMe2)3 → Si(NMe2)2⁺ + NMe2 + 2 e⁻ (X = NMe2, dimethylamido)", "ωB97M-V": 9.44, "PBE0-D3(BJ)": 9.38, "r²SCAN-D4": 9.26, "B2GP-PLYP-D3(BJ)": 9.4}, {"member": "e⁻ + Si(OH)3 → Si(OH)2⁺ + OH + 2 e⁻ (X = OH, hydroxo)", "ωB97M-V": 12.34, "PBE0-D3(BJ)": 12.38, "r²SCAN-D4": 12.39, "B2GP-PLYP-D3(BJ)": 12.4, "CCSD(T)": 12.53}, {"member": "e⁻ + Si(OMe)3 → Si(OMe)2⁺ + OCH3 + 2 e⁻ (X = OMe, methoxo)", "ωB97M-V": 11.2, "PBE0-D3(BJ)": 11.18, "r²SCAN-D4": 11.16, "B2GP-PLYP-D3(BJ)": 11.27, "CCSD(T)": 11.43}, {"member": "e⁻ + Si(OEt)3 → Si(OEt)2⁺ + OEt + 2 e⁻ (X = OEt, ethoxo)", "note": "OEt keeps 1 imaginary mode, of up to 64i cm⁻¹, which pushing the atoms that way didn't remove.", "ωB97M-V": 10.97, "PBE0-D3(BJ)": 10.91, "r²SCAN-D4": 10.88, "B2GP-PLYP-D3(BJ)": 11.07}, {"member": "e⁻ + Si(OtBu)3 → Si(OtBu)2⁺ + OtBu + 2 e⁻ (X = OtBu, tert-butoxo)", "ωB97M-V": 10.77, "PBE0-D3(BJ)": 10.68, "r²SCAN-D4": 10.63, "B2GP-PLYP-D3(BJ)": 10.83}, {"member": "e⁻ + Si(SH)3 → Si(SH)2⁺ + SH + 2 e⁻ (X = SH, sulfanyl)", "ωB97M-V": 10.53, "PBE0-D3(BJ)": 10.65, "r²SCAN-D4": 10.58, "B2GP-PLYP-D3(BJ)": 10.54, "CCSD(T)": 10.6}], "agreement": {"margin": 0.05, "all methods": {"on_each_member's_sign": {"agree": 19, "disagree": 0}, "on_each_pair's_order": {"agree": 156, "disagree": 3, "too_close_to_tell": 12}}, "PBE0-D3(BJ) against ωB97M-V": {"on_each_member's_sign": {"agree": 19, "disagree": 0}, "on_each_pair's_order": {"agree": 163, "disagree": 0, "too_close_to_tell": 8}, "mean_difference": 0.0468, "mean_absolute_difference_as_percent_of_the_mean_size": 0.8, "mean_absolute_difference_in_changes_between_members_as_percent_of_their_mean_size": 8.3}, "r²SCAN-D4 against ωB97M-V": {"on_each_member's_sign": {"agree": 19, "disagree": 0}, "on_each_pair's_order": {"agree": 162, "disagree": 0, "too_close_to_tell": 9}, "mean_difference": 0.00474, "mean_absolute_difference_as_percent_of_the_mean_size": 1.1, "mean_absolute_difference_in_changes_between_members_as_percent_of_their_mean_size": 12.0}, "B2GP-PLYP-D3(BJ) against ωB97M-V": {"on_each_member's_sign": {"agree": 19, "disagree": 0}, "on_each_pair's_order": {"agree": 163, "disagree": 1, "too_close_to_tell": 7}, "mean_difference": 0.0374, "mean_absolute_difference_as_percent_of_the_mean_size": 0.5, "mean_absolute_difference_in_changes_between_members_as_percent_of_their_mean_size": 5.2}, "CCSD(T) against ωB97M-V": {"on_each_member's_sign": {"agree": 14, "disagree": 0}, "on_each_pair's_order": {"agree": 83, "disagree": 1, "too_close_to_tell": 7}, "mean_difference": 0.141, "mean_absolute_difference_as_percent_of_the_mean_size": 1.2, "mean_absolute_difference_in_changes_between_members_as_percent_of_their_mean_size": 5.3}}}, {"quantity": "the threshold at 0 K of dissociative attachment, with the electron on what remains, in eV", "methods_and_checks": ["A threshold is the least energy that an electron has to bring for the parts at rest, with no barrier or resonance calculated, and a negative one means that the step gives out energy. Single points in PySCF, in a triple-zeta basis with diffuse functions (quadruple zeta for CCSD(T)), on ωB97X-D3(BJ) structures, with a shared spin–orbit shift and, unless the value is vertical, zero-point energy. A member may never have been made. Each ion has the lowest form that any start reached. Other isomers weren't searched for, and may lie lower. Thresholds of attachment aren't checked against measurements."], "members": [{"member": "e⁻ + SiH3 → SiH2⁻ + H (X = H)", "ωB97M-V": 1.84, "PBE0-D3(BJ)": 1.79, "r²SCAN-D4": 1.84, "B2GP-PLYP-D3(BJ)": 1.92, "CCSD(T)": 1.86}, {"member": "e⁻ + SiMe3 → SiMe2⁻ + CH3 (X = Me)", "ωB97M-V": 2.25, "PBE0-D3(BJ)": 2.28, "r²SCAN-D4": 2.14, "B2GP-PLYP-D3(BJ)": 2.27, "CCSD(T)": 2.2}, {"member": "e⁻ + SiEt3 → SiEt2⁻ + C2H5 (X = Et)", "ωB97M-V": 1.96, "PBE0-D3(BJ)": 1.97, "r²SCAN-D4": 1.81, "B2GP-PLYP-D3(BJ)": 2.01, "CCSD(T)": 1.94}, {"member": "e⁻ + Si(iPr)3 → Si(iPr)2⁻ + iPr (X = iPr, isopropyl)", "ωB97M-V": 1.65, "PBE0-D3(BJ)": 1.62, "r²SCAN-D4": 1.45, "B2GP-PLYP-D3(BJ)": 1.69}, {"member": "e⁻ + Si(CF3)3 → Si(CF3)2⁻ + CF3 (X = CF3, trifluoromethyl)", "ωB97M-V": -0.04, "PBE0-D3(BJ)": -0.09, "r²SCAN-D4": -0.12, "B2GP-PLYP-D3(BJ)": -0.1}, {"member": "e⁻ + Si(vinyl)3 → Si(vinyl)2⁻ + C2H3 (X = vinyl, vinyl)", "ωB97M-V": 1.97, "PBE0-D3(BJ)": 1.99, "r²SCAN-D4": 1.85, "B2GP-PLYP-D3(BJ)": 2.06, "CCSD(T)": 1.97}, {"member": "e⁻ + Si(SiH3)3 → Si(SiH3)2⁻ + SiH3 (X = SiH3, silyl)", "ωB97M-V": 0.59, "PBE0-D3(BJ)": 0.65, "r²SCAN-D4": 0.52, "B2GP-PLYP-D3(BJ)": 0.72, "CCSD(T)": 0.6}, {"member": "e⁻ + SiF3 → SiF2⁻ + F (X = F)", "ωB97M-V": 4.07, "PBE0-D3(BJ)": 4.05, "r²SCAN-D4": 4.29, "B2GP-PLYP-D3(BJ)": 4.24, "CCSD(T)": 4.25}, {"member": "e⁻ + SiCl3 → SiCl2⁻ + Cl (X = Cl)", "ωB97M-V": 1.63, "PBE0-D3(BJ)": 1.69, "r²SCAN-D4": 1.79, "B2GP-PLYP-D3(BJ)": 1.67, "CCSD(T)": 1.61}, {"member": "e⁻ + SiBr3 → SiBr2⁻ + Br (X = Br)", "ωB97M-V": 0.65, "PBE0-D3(BJ)": 0.81, "r²SCAN-D4": 0.9, "B2GP-PLYP-D3(BJ)": 0.78, "CCSD(T)": 0.65}, {"member": "e⁻ + SiI3 → SiI2⁻ + I (X = I)", "ωB97M-V": -0.33, "PBE0-D3(BJ)": -0.09, "r²SCAN-D4": -0.1, "B2GP-PLYP-D3(BJ)": -0.11, "CCSD(T)": -0.32}, {"member": "e⁻ + Si(NCO)3 → Si(NCO)2⁻ + NCO (X = NCO, isocyanato)", "ωB97M-V": 1.97, "PBE0-D3(BJ)": 2.06, "r²SCAN-D4": 2.08, "B2GP-PLYP-D3(BJ)": 2.18, "CCSD(T)": 1.98}, {"member": "e⁻ + Si(OEt)3 → Si(OEt)2⁻ + OEt (X = OEt, ethoxo)", "note": "OEt keeps 1 imaginary mode, of up to 64i cm⁻¹, which pushing the atoms that way didn't remove.", "ωB97M-V": 2.91, "PBE0-D3(BJ)": 2.84, "r²SCAN-D4": 2.89, "B2GP-PLYP-D3(BJ)": 3.13}, {"member": "e⁻ + Si(SH)3 → Si(SH)2⁻ + SH (X = SH, sulfanyl)", "ωB97M-V": 1.19, "PBE0-D3(BJ)": 1.29, "r²SCAN-D4": 1.28, "B2GP-PLYP-D3(BJ)": 1.26, "CCSD(T)": 1.15}], "agreement": {"margin": 0.05, "all methods": {"on_each_member's_sign": {"agree": 13, "disagree": 0, "too_close_to_tell": 1}, "on_each_pair's_order": {"agree": 81, "disagree": 0, "too_close_to_tell": 10}}, "PBE0-D3(BJ) against ωB97M-V": {"on_each_member's_sign": {"agree": 13, "disagree": 0, "too_close_to_tell": 1}, "on_each_pair's_order": {"agree": 86, "disagree": 0, "too_close_to_tell": 5}, "mean_difference": 0.0393, "mean_absolute_difference_as_percent_of_the_mean_size": 4.3, "mean_absolute_difference_in_changes_between_members_as_percent_of_their_mean_size": 7.6}, "r²SCAN-D4 against ωB97M-V": {"on_each_member's_sign": {"agree": 13, "disagree": 0, "too_close_to_tell": 1}, "on_each_pair's_order": {"agree": 82, "disagree": 0, "too_close_to_tell": 9}, "mean_difference": 0.0221, "mean_absolute_difference_as_percent_of_the_mean_size": 7.9, "mean_absolute_difference_in_changes_between_members_as_percent_of_their_mean_size": 13.8}, "B2GP-PLYP-D3(BJ) against ωB97M-V": {"on_each_member's_sign": {"agree": 13, "disagree": 0, "too_close_to_tell": 1}, "on_each_pair's_order": {"agree": 86, "disagree": 0, "too_close_to_tell": 5}, "mean_difference": 0.101, "mean_absolute_difference_as_percent_of_the_mean_size": 6.6, "mean_absolute_difference_in_changes_between_members_as_percent_of_their_mean_size": 7.5}, "CCSD(T) against ωB97M-V": {"on_each_member's_sign": {"agree": 11, "disagree": 0}, "on_each_pair's_order": {"agree": 51, "disagree": 0, "too_close_to_tell": 4}, "mean_difference": 0.00909, "mean_absolute_difference_as_percent_of_the_mean_size": 2.0, "mean_absolute_difference_in_changes_between_members_as_percent_of_their_mean_size": 4.5}}}]}